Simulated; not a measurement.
{"formula": "Mg3P2", "space_group": "Ia-3", "property": "point defect", "of": {"defect": "interstitial Mg"}, "method": {"name": "HSE06 supercell at one k-point, with the atoms held where r²SCAN left them after a search in PBEsol, and corrected for its size", "program": "VASP 6.6.1, with our DFT code for the band gap and the permittivities, and pydefect 0.10.1 for the correction"}, "notes": ["Charges from +2 to 0 were calculated, in a supercell of 80 atoms whose images lie 12.0 Å apart. There, at one mean-value k-point, away from Γ, VASP relaxed nine defect structures with PBEsol, and then, with r²SCAN, the best at each charge that the defect held. A relaxation stops, often at its first step in the second functional, once it is predicted to gain under 4 meV more in the first or 8 meV in the second, and that gain is counted. One that runs out of steps may have up to 50 meV left. The size correction (after Kumagai and Oba) uses a static permittivity of 11.0.", "Only its likeliest places were calculated, so a lower one may have been missed. Only the nearest neighbours are listed, so longer bonds may be left out.", "A shallow level's depth isn't the hybrid's own, since the model takes its mass and permittivity from the study in r²SCAN.", "The remaining notes are on the crystal's structure and ground state.", "The gap in r²SCAN is typically 20 to 30% too narrow, by our tests."], "caution": "Some of these results are doubtful; see the notes after them.", "structure": {"cell": {"a": 12.011}, "sites": [["Mg", "48e", 0.1038, 0.1362, 0.6299], ["P", "8a", 0, 0, 0], ["P", "24d", 0.2737, 0, 0.25]], "relaxed_in": "r²SCAN", "starting_structure": "a measured one from the Crystallography Open Database"}, "values": {"host_band_gap_eV": 2.24, "stable_charges": [2, 1, 0], "further_charges_may_be_stable": true, "transition_levels": [{"charges": "+2/+1", "above_valence_band_eV": 2.08, "below_conduction_band_eV": 0.16, "kind": "shallow donor"}, {"charges": "+1/0", "above_valence_band_eV": 2.2, "below_conduction_band_eV": 0.04, "kind": "shallow donor"}]}, "ground_state": {"method": "r²SCAN", "program": "our DFT code", "energy_above_hull_meV_per_atom": 0, "magnetic_order": "none"}, "notes_on_the_results": {"notes": ["VASP then ran HSE06 on two of the defect's structures and on the perfect cell, with the atoms held. Those are the states that were stable in r²SCAN or might become so, and the hybrid hasn't tested any other charge. The valence-band top is the perfect cell's highest level, moved by r²SCAN's step from its k-point to the true top, and the gap of 2.2 eV is HSE06's by our DFT code.", "As the Fermi level rises through the gap, the defect's charge goes from +2 to +1, then 0. (+2/+1) is shallow: no deeper state of its electron was found, and a hydrogen-like model with a calculated band mass of 0.35 free-electron masses binds it by roughly 0.16 eV. (+1/0) is shallow: no deeper state of its electron was found, and a hydrogen-like model with a calculated band mass of 0.35 free-electron masses binds it by roughly 0.04 eV. No negative state was found to be stable in the gap.", "Counting from the valence-band top, the study from r²SCAN's energies, in the same gap, has (+2/+1) shallow, about 0.16 eV from the conduction-band bottom by a hydrogen-like model; (+1/0) shallow, about 0.04 eV from the conduction-band bottom by a hydrogen-like model.", "At a charge of +2, it has 4 P at 2.59 Å and 6 Mg at 3.01 to 3.05 Å.", "In HSE06 some of the charge is in a band at a charge of +1, so that state is left out.", "No run was made at a negative charge, since the search stops where PBEsol shows no level of the defect's own for more electrons, so such a state isn't ruled out.", "These further numbers aren't settled. A state at a charge of +1 isn't counted, since some of the charge is in a band. If it is counted, then by HSE06's own states, at +2 and +1, (+2/+1) lies 0.15 eV below the conduction-band bottom. The energy of so spread an electron depends on the cell. At its one k-point, the perfect crystal's lowest empty level lies 0.46 eV above the conduction-band bottom, and the electron gains up to 0.08 eV by exchange with itself."], "on_the_method": {"known_error": "This sort of defect wasn't checked systematically, but donors' levels deeper than 0.1 eV were 0.3 eV from measured ones on average, and anion vacancies' 0.5 eV."}}, "run_times": {"this_property": ["Our DFT code, r²SCAN single point (40 atoms, 3×3×3 k-mesh): 14 s on 4 vCPUs (AMD EPYC).", "Our DFT code, HSE06 single point (40 atoms, 3×3×3 k-mesh): 93 s on 32 vCPUs (AMD EPYC).", "Our DFT code, r²SCAN single point with band energies (40 atoms, 3×3×3 k-mesh, bands at 4 k-points): 8 s on 16 vCPUs (AMD EPYC).", "Our DFT code, r²SCAN DFPT Γ-point phonons, permittivity and Born charges with their ground state (40 atoms, 3×3×3 k-mesh, further k-points of its own for the field's response): 2.4 min on 16 vCPUs (AMD EPYC).", "pydefect, finite-size charge corrections, 10 runs: 2 to 4 s each on 4 vCPUs, summing to 26 s.", "Its runs, timed or not, include those on the perfect crystal, and the semilocal search for the defect's structures."]}}